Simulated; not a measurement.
{"material": "amorphous Ti₃₈Nb₂₂Pb₂₂La₁₈ oxide", "family": "optical oxide films and glasses", "design": {"base": "Ti", "second": "Nb", "second_percent": 22, "third": "Pb", "third_percent": 22, "fourth": "La", "fourth_percent": 18}, "nominal_atomic_percent": {"La": 6.43, "Nb": 7.86, "O": 64.29, "Pb": 7.86, "Ti": 13.57}, "method": "One cell of this glass, which learned potentials quenched from the melt and DFT then relaxed. One cell's values scatter about the glass's. Springs kept the hot anions from pairing. So fast a quench leaves more disorder than a real glass has, and the composition may really crystallise or unmix. VASP then calculated the cells in r²SCAN+rVV10 at one k-point, without spin. A cell counts as relaxed if no force is over 0.15 eV/Å. A learned potential proposes how the ions follow a strain or a field, and directions in which it slides are pinned. That can leave one cell's modulus a fifth too high. The moduli are Voigt's averages, an upper bound. Neighbours are counted within 1.32 times the cation's usual distance to its three nearest anions, and their means are over the cations. The mean bond length averages each kind of bond's median. The formation energy is from the elements' crystals and molecules, whose runs had their own cutoff and k-meshes, with no correction. The electrons' responses are plain r²SCAN's. The spectrum is of independent electrons on a finer mesh, with the empty bands raised by HSE06's shift. Tauc's line is fitted where α is 30,000 to 200,000 per cm, and no gap is given where it ends well below the cells' lowest transitions. The index is at 633 nm, from ε∞ in a finite field, with that spectrum's dispersion.", "check_against_measurements": {"summary": "Against measurements on dense films and bulk glasses of oxides and oxynitrides, this method's mean error, and its root-mean-square error in a change, were: density 1% low and 5% (45 cases); Young's modulus 18% low and 21% (29 cases); index 1% high and 3% (34 cases); dielectric constant κ 3% low and 37% (76 cases); Tauc gap 13% low and 23% (31 cases, and 1 with no value). Over amorphous materials of all sorts, they were 1% high and 2% for 50 bond lengths, and 1% high and 13% for 53 coordination numbers. No formation energy or thermal conductivity was compared.", "properties": {"density": {"bar": "met", "least_change_taken_as_resolved": "12%"}, "Young's modulus": {"bar": "missed, with an error in a change of 21% (23% among films), against a bar of 11% and 64% for predicting no change", "least_change_taken_as_resolved": "26%"}, "refractive index": {"bar": "missed, with an error in a change of 4.1% among films, against a bar of 3.5% and 19% for predicting no change", "least_change_taken_as_resolved": "7%"}, "dielectric constant κ": {"bar": "missed, with an error in a change of 37% (45% among films), against a bar of 15% and 90% for predicting no change", "least_change_taken_as_resolved": "57%"}, "Tauc gap": {"bar": "missed, with an error in a change of 23%, against a bar of 9% and 39% for predicting no change", "least_change_taken_as_resolved": "26%"}, "mean bond length": {"bar": "missed, with an error in a change of 2.7% among films, against a bar of 2% and 22% for predicting no change", "least_change_taken_as_resolved": "4%"}, "mean coordination number": {"bar": "missed, with an error in a change of 13% (15% among films), against a bar of 10% and 69% for predicting no change", "least_change_taken_as_resolved": "17%"}}}, "atoms_in_the_cell": {"La": 6, "Nb": 8, "O": 63, "Pb": 8, "Ti": 13}, "density_g_per_cm3": 5.515, "youngs_modulus_gpa": 69.599, "mean_coordination": 5.8, "mean_bond_length_angstrom": 2.19, "formation_energy_ev_per_atom": -2.962, "bulk_modulus_gpa": 51.876, "shear_modulus_gpa": 27.264, "failures": [], "structure_from_the_learned_potential": {"cubic_cell_side_angstrom": 11.406, "positions_angstrom": {"La": [[9.107, 4.218, 5.089], [4.395, 7.223, 10.85], [7.257, 2.326, 8.007], [2.64, 11.173, 2.535], [1.325, 5.73, 9.475], [9.372, 9.725, 7.423]], "Nb": [[9.611, 3.262, 1.872], [11.241, 6.692, 6.132], [9.889, 3.944, 10.091], [9.767, 6.424, 0.987], [8.385, 8.36, 4.189], [2.099, 11.262, 6.67], [1.715, 7.928, 1.599], [1.209, 3.472, 6.927]], "O": [[2.523, 3.63, 8.294], [9.077, 8.129, 11.368], [10.658, 5.126, 1.982], [7.867, 6.704, 4.79], [0.97, 1.359, 6.946], [5.8, 5.459, 0.602], [3.848, 1.895, 2.718], [0.383, 10.108, 7.302], [8.768, 1.844, 5.539], [1.107, 5.408, 6.986], [8.764, 1.613, 1.517], [4.932, 2.845, 7.605], [4.459, 9.992, 10.151], [10.342, 11.091, 5.303], [3.569, 5.123, 10.091], [8.119, 3.95, 2.914], [3.606, 0.68, 5.974], [11.285, 3.757, 8.924], [9.699, 5.956, 6.717], [6.158, 0.077, 7.508], [8.552, 2.152, 10.271], [2.543, 10.876, 8.556], [7.306, 4.06, 6.488], [5.108, 11.074, 1.828], [2.909, 7.668, 8.806], [10.574, 5.707, 10.615], [2.491, 0.379, 0.119], [1.147, 9.326, 10.105], [11.197, 7.685, 1.308], [2.113, 6.676, 0.299], [0.881, 9.588, 2.678], [5.438, 8.81, 7.892], [9.486, 0.7, 7.823], [2.16, 3.391, 5.36], [6.205, 1.073, 4.135], [2.906, 9.192, 0.836], [5.853, 3.771, 9.753], [7.81, 9.57, 5.511], [8.812, 7.831, 8.654], [11.312, 5.554, 4.634], [10.784, 3.156, 6.395], [9.779, 9.404, 3.182], [2.84, 9.14, 6.629], [2.483, 7.151, 3.086], [10.635, 3.084, 0.249], [3.703, 9.564, 3.817], [8.469, 6.874, 2.261], [8.332, 4.487, 9.133], [8.517, 4.767, 0.36], [6.696, 6.623, 9.86], [7.548, 9.913, 9.412], [10.067, 8.33, 5.448], [6.961, 9.079, 3.038], [6.169, 0.765, 10.107], [6.231, 2.184, 0.962], [4.176, 7.3, 5.504], [10.728, 2.804, 3.268], [7.776, 10.81, 0.735], [4.652, 5.892, 7.715], [1.443, 10.796, 4.862], [0.285, 7.576, 7.958], [1.002, 8.116, 5.059], [6.239, 8.492, 0.269]], "Pb": [[4.416, 2.097, 10.848], [7.344, 6.174, 7.289], [1.187, 4.368, 3.272], [6.578, 5.634, 2.772], [8.529, 0.426, 3.848], [10.219, 9.9, 0.943], [4.519, 2.787, 5.445], [5.514, 10.436, 5.528]], "Ti": [[11.382, 9.619, 4.44], [2.694, 10.398, 10.466], [2.901, 8.282, 4.71], [1.409, 8.961, 8.32], [7.826, 8.169, 10.056], [10.322, 1.262, 6.395], [7.571, 1.199, 0.008], [6.924, 4.974, 10.68], [4.314, 4.345, 8.589], [6.441, 9.786, 1.442], [5.884, 10.523, 8.994], [4.127, 7.735, 7.351], [5.487, 1.355, 2.499]]}}, "structure_relaxed_by_dft": {"cubic_cell_side_angstrom": 11.357, "positions_angstrom": {"La": [[9.058, 4.208, 5.066], [4.376, 7.194, 10.814], [7.216, 2.294, 7.975], [2.644, 11.113, 2.53], [1.32, 5.713, 9.441], [9.313, 9.688, 7.386]], "Nb": [[9.558, 3.263, 1.873], [11.203, 6.657, 6.12], [9.841, 3.927, 10.036], [9.703, 6.396, 0.983], [8.349, 8.303, 4.169], [2.125, 11.206, 6.623], [1.709, 7.869, 1.605], [1.212, 3.444, 6.912]], "O": [[2.489, 3.584, 8.314], [9.027, 8.075, 11.313], [10.611, 5.122, 1.995], [7.828, 6.641, 4.777], [0.991, 1.351, 6.893], [5.76, 5.43, 0.606], [3.799, 1.912, 2.683], [0.395, 10.057, 7.247], [8.714, 1.835, 5.52], [1.135, 5.391, 6.959], [8.696, 1.615, 1.514], [4.874, 2.797, 7.571], [4.465, 9.952, 10.135], [10.317, 11.05, 5.261], [3.564, 5.088, 10.062], [8.058, 3.962, 2.895], [3.611, 0.685, 5.904], [11.227, 3.719, 8.866], [9.654, 5.929, 6.702], [6.18, 0.07, 7.455], [8.504, 2.177, 10.223], [2.557, 10.808, 8.516], [7.222, 4.019, 6.437], [5.075, 11.059, 1.813], [2.908, 7.652, 8.784], [10.539, 5.681, 10.57], [2.509, 0.378, 0.135], [1.127, 9.295, 10.084], [11.152, 7.651, 1.27], [2.088, 6.615, 0.303], [0.888, 9.515, 2.66], [5.442, 8.754, 7.918], [9.45, 0.705, 7.799], [2.18, 3.403, 5.351], [6.168, 1.073, 4.103], [2.915, 9.124, 0.829], [5.829, 3.749, 9.693], [7.774, 9.521, 5.491], [8.756, 7.8, 8.609], [11.267, 5.523, 4.62], [10.738, 3.149, 6.366], [9.751, 9.337, 3.162], [2.866, 9.096, 6.583], [2.437, 7.035, 3.097], [10.598, 3.091, 0.259], [3.723, 9.453, 3.751], [8.413, 6.874, 2.273], [8.29, 4.505, 9.082], [8.477, 4.765, 0.359], [6.648, 6.593, 9.818], [7.544, 9.904, 9.392], [10.026, 8.288, 5.42], [6.916, 9.065, 3.044], [6.129, 0.784, 10.054], [6.194, 2.217, 0.94], [4.197, 7.249, 5.479], [10.634, 2.799, 3.291], [7.728, 10.769, 0.741], [4.608, 5.855, 7.68], [1.466, 10.731, 4.821], [0.281, 7.543, 7.94], [1.008, 8.074, 5.058], [6.22, 8.451, 0.276]], "Pb": [[4.324, 2.126, 10.809], [7.284, 6.141, 7.257], [1.23, 4.385, 3.252], [6.499, 5.635, 2.795], [8.496, 0.419, 3.794], [10.202, 9.847, 0.925], [4.56, 2.842, 5.39], [5.505, 10.411, 5.449]], "Ti": [[11.333, 9.565, 4.429], [2.699, 10.339, 10.437], [2.909, 8.197, 4.673], [1.404, 8.935, 8.3], [7.769, 8.142, 10.013], [10.27, 1.268, 6.359], [7.523, 1.211, 0.012], [6.884, 4.95, 10.633], [4.292, 4.311, 8.55], [6.4, 9.756, 1.443], [5.879, 10.497, 8.96], [4.121, 7.718, 7.325], [5.445, 1.386, 2.469]]}}, "run_times": ["melt and quench on the learned potential PET-MAD-S 1.6 (with VASP's single points, to correct its pressure), 6 runs (96 to 101 atoms): 8,736 to 11,378 s each on 4 vCPUs (AMD EPYC).", "r²SCAN+rVV10 relaxation in VASP, 6 runs (96 to 101 atoms): 814 to 2,013 s each on 16 vCPUs (AMD EPYC).", "r²SCAN response to a field in VASP, 4 runs (96 to 101 atoms): 3,837 to 5,270 s each on 16 vCPUs (AMD EPYC).", "r²SCAN response to a field in VASP (again, by damped steps, as the Born charges had missed their sum rule), 3 runs (96 to 101 atoms): 2,814 to 6,388 s each on 16 vCPUs (AMD EPYC).", "r²SCAN+rVV10 force constants in VASP, 4 runs (96 to 101 atoms): 652 to 1,597 s each on 16 vCPUs (AMD EPYC, Intel Xeon).", "r²SCAN+rVV10 elastic constants in VASP, 6 runs (96 to 101 atoms): 1,221 to 3,223 s each on 16 vCPUs (AMD EPYC).", "HSE06 levels in VASP, 4 runs (96 to 101 atoms): 249 to 753 s each on 16 vCPUs (AMD EPYC).", "r²SCAN optical spectrum in VASP, 4 runs (96 to 101 atoms): 990 to 1,821 s each on 16 vCPUs (AMD EPYC)."]}